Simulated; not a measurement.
{"formula": "Fr2U3S8", "space_group": "C2/m", "property": "altermagnetism and spin splitting", "method": {"name": "r²SCAN+rVV10", "program": "dft", "known_error": "Its classing of a given order agreed with a second analysis for all 137 antiferromagnets in our tests, so it is as sure as the calculated order and structure."}, "notes": ["These values belong to the calculated collinear order, which may well not be the real one, and another order would have others.", "The values leave out spin–orbit coupling.", "The remaining notes are on the crystal's structure and ground state.", "Nearly all the compounds of Fr from which the hull is built are copies of like elements' compounds, so a missing competing phase is likelier than usual.", "A partly filled 5f shell has several states in r²SCAN, and a calculation can end in one that is up to 0.1 eV per atom above the lowest, with another gap and another ranking of the magnetic orders.", "The moments on uranium are the spins alone, without the orbital moment, which opposes the spin and is usually as large or larger. The real moments on uranium, and their order, may be quite different, or they may vanish.", "r²SCAN puts the filled 5f levels of uranium too high and the empty ones too low, so the real gap may be much wider than r²SCAN's.", "The ground state's two gaps alone don't show whether spin–orbit coupling has inverted the bands.", "r²SCAN+rVV10 can choose the wrong magnetic order, or give one to a crystal that really has none."], "values": {"is_altermagnet": false, "largest_spin_moment_within_a_sphere_μB": 1.55}, "structure": {"cell": {"a": 16.786, "b": 8.115, "c": 6.949, "beta": 107.43}, "sites": [["Fr", "4i", 0.2678, 0, 0.8325], ["U", "2a", 0, 0, 0], ["U", "4h", 0, 0.2587, 0.5], ["S", "4i", 0.0869, 0, 0.3932], ["S", "4i", 0.4031, 0, 0.5329], ["S", "8j", 0.0854, 0.2237, 0.883]], "relaxed_in": "r²SCAN+rVV10", "starting_structure": "a guess, made by putting other elements into another crystal's structure, with its cell estimated from like compounds, by learned potentials and a fit to DFT's volumes"}, "ground_state": {"method": "r²SCAN+rVV10", "program": "dft", "energy_above_hull_meV_per_atom": 31, "magnetic_order": "antiferromagnetic"}, "notes_on_the_results": {"notes": ["In the calculated order, spins are parallel out to 3.92 Å, and opposed in half of the U1–U2 pairs at 4.06 Å and in none of the U2–U2 pairs at 4.20 Å. An element's sites are numbered as they come in the structure. The real crystal's pattern can be another.", "It isn't an altermagnet, since a translation takes one spin's atoms to the other's, which makes the two spins' bands the same at every k-point. None of the orders that were searched is one."]}}